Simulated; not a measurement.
{"formula": "BaSrPdO4", "space_group": "I4mm", "property": "Bader charges", "method": {"name": "r²SCAN, with Bader's analysis of the density", "program": "our DFT code", "known_error": "In our tests on over 100 crystals, our DFT code's and VASP's mean charges of an element differed by 0.01 e in the median, and by about 0.3 e at most, in perchlorates, where our DFT code's match a calculation with all the electrons."}, "notes": ["Sites are numbered by element in the order of the structure's list, and are given only where an element's atoms differ by 0.05 e or more.", "A Bader charge is not an oxidation state: in a salt it's usually smaller, and in an alloy it also counts how the atoms share the space.", "Our own script averages the atoms' charges, and gives any maximum of the density on a bond between two like atoms of a non-metal or metalloid to those atoms.", "Electrons between the atoms, as in an electride, count as an atom's unless the density has a maximum there."], "structure": {"cell": {"a": 3.997, "c": 12.86}, "sites": [["Ba", "2a", 0, 0, 0], ["Sr", "2a", 0, 0, 0.287], ["Pd", "2a", 0, 0, 0.6434], ["O", "2a", 0, 0, 0.4848], ["O", "2a", 0, 0, 0.8021], ["O", "4b", 0, 0.5, 0.1596]], "relaxed_in": "r²SCAN", "starting_structure": "a calculated one from the Alexandria database"}, "values": {"mean_charges_e": {"Ba": 1.54, "Sr": 1.61, "Pd": 1.43, "O": -1.15}, "charges_of_unlike_sites_e": {"O1": -1.23, "O2": -1.2, "O3": -1.08}, "mean_basin_volumes_Å3": {"Ba": 22.5, "Sr": 16.7, "Pd": 10.7, "O": 13.2}}, "ground_state": {"method": "r²SCAN", "program": "our DFT code", "energy_above_hull_meV_per_atom": 63, "magnetic_order": "none"}, "run_times": {"this_property": ["Our DFT code, r²SCAN single point with Bader charges (7 atoms, 972 k-points): 20 s on 4 vCPUs (Intel Xeon)."]}}